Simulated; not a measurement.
{"formula": "Ba2Au3Si", "space_group": "Pmm2", "property": "Bader charges", "method": {"name": "r²SCAN, with Bader's analysis of the density", "program": "our DFT code", "known_error": "In our tests on over 100 crystals, our DFT code's and VASP's mean charges of an element differed by 0.01 e in the median, and by about 0.3 e at most, in perchlorates, where our DFT code's match a calculation with all the electrons."}, "notes": ["Sites are numbered by element in the order of the structure's list, and are given only where an element's atoms differ by 0.05 e or more.", "A Bader charge is not an oxidation state: in a salt it's usually smaller, and in an alloy it also counts how the atoms share the space.", "Our own script averages the atoms' charges, and gives any maximum of the density on a bond between two like atoms of a non-metal or metalloid to those atoms.", "Electrons between the atoms, as in an electride, count as an atom's unless the density has a maximum there.", "The values leave out spin–orbit coupling."], "values": {"mean_charges_e": {"Ba": 1.35, "Au": -0.89, "Si": -0.03}, "charges_of_unlike_sites_e": {"Au1": -0.75, "Au2": -1.04, "Au3": -0.88}, "mean_basin_volumes_Å3": {"Ba": 26.8, "Au": 30.3, "Si": 22.7}}, "structure": {"cell": {"a": 4.552, "b": 4.593, "c": 7.999}, "sites": [["Ba", "1a", 0, 0, 0], ["Ba", "1b", 0, 0.5, 0.4917], ["Au", "1c", 0.5, 0, 0.3318], ["Au", "1c", 0.5, 0, 0.6923], ["Au", "1d", 0.5, 0.5, 0.1201], ["Si", "1d", 0.5, 0.5, 0.8063]], "relaxed_in": "r²SCAN", "starting_structure": "a calculated one from the Alexandria database"}, "ground_state": {"method": "r²SCAN", "program": "our DFT code", "energy_above_hull_meV_per_atom": 46, "magnetic_order": "none"}, "notes_on_the_results": {"notes": ["The remaining notes are on the crystal's structure and ground state.", "Another structure of this formula, one from Alexandria in space group Fmmm, lies 7 meV per atom below the crystal."]}, "run_times": {"this_property": ["Our DFT code, r²SCAN single point with Bader charges (6 atoms, 540 k-points): 34 s on 4 vCPUs (AMD EPYC)."]}}